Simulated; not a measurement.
{"formula": "Y3CoO6", "space_group": "Cmc2_1", "property": "band gap", "method": {"name": "HSE06, without phonons or spin–orbit coupling", "program": "dft", "known_error": "In our tests on 44 magnetic insulators of 3d metals, HSE06 missed the measured gap, mostly an edge of absorption, by 0.7 eV on average, and was usually too wide."}, "notes": ["The least direct gap is taken within one spin.", "HSE06's band edges were sought on its k-mesh, at points where the ground state's bands lie at or near their edges, and where its own levels pointed to a narrower gap. So a place that symmetry doesn't fix is usually taken from those bands, and is only rough.", "Excitations within a partly filled d shell can absorb light far below this gap.", "Coordinates of k are in the reciprocal axes of the conventional cell.", "The remaining notes are on the crystal's structure and ground state.", "r²SCAN+U can choose the wrong magnetic order, or give one to a crystal that really has none."], "values": {"band_gap_eV": 3.3, "gap_type": "indirect, but nearly direct", "valence_top_at": "zone-boundary point k = (0, 1, 0)", "conduction_bottom_at": "near k = (0, 0, 0.25)", "least_direct_gap_eV": 3.31, "least_direct_gap_at": "zone-boundary point k = (0, 1, 0)", "sizes_of_the_largest_moments_within_atomic_spheres_μB": {"Co": 2.86, "O": 0.23}}, "structure": {"cell": {"a": 8.851, "b": 11.069, "c": 5.413}, "sites": [["Y", "4a", 0, 0.1025, 0], ["Y", "8b", 0.1964, 0.3918, 0.0504], ["Co", "4a", 0, 0.3142, 0.579], ["O", "4a", 0, 0.2841, 0.2483], ["O", "4a", 0, 0.4589, 0.7486], ["O", "8b", 0.1567, 0.2368, 0.766], ["O", "8b", 0.1606, 0.017, 0.2767]], "relaxed_in": "r²SCAN+U (U = 2.3 eV on Co)", "starting_structure": "a calculated one from the Alexandria database"}, "ground_state": {"method": "r²SCAN+U", "program": "dft", "energy_above_hull_meV_per_atom": 33, "band_gap_eV": 1.99, "magnetic_order": "ferromagnetic"}, "notes_on_the_results": {"notes": ["Both edges belong to the minority spin."]}, "run_times": {"this_property": ["HSE06 single point with band energies (20 atoms, 36 k-points, bands at 5 k-points, spin-polarised): 91 s on 16 vCPUs (AMD EPYC)."]}}